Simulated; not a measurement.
{"formula": "VCo6Al5", "space_group": "Cmmm", "property": "electric field gradients and quadrupole couplings", "method": {"name": "r²SCAN", "program": "dft", "known_error": "In our tests on 74 crystals, none a known magnet or with a U, 83 quadrupole couplings lay typically 10% from the measured ones, but small ones can be far off, and in four salts with nearly degenerate d orbitals Fe's Mössbauer splittings were mostly 1.6 to 3 times too large."}, "notes": ["The gradients are for atoms at rest. Vzz is the tensor's principal value of largest size. A coupling is the size of eQVzz/h, for the isotope's tabulated quadrupole moment Q (Stone, IAEA, INDC(NDS)-0833, 2021). A site's number counts its element's sites in the structure's order.", "The gradients are those of the magnetic state, whose order, uneven filling of the orbitals or slight distortion can give a site a gradient or an asymmetry that the structure's symmetry forbids. Where it makes a site's atoms differ, the largest is given. An NQR line leaves out the hyperfine field of that order, which would split it.", "The remaining notes are on the crystal's structure and ground state.", "r²SCAN puts the magnetic metals Cr, Fe and Co too low in energy beside many of their compounds, so one that has been made can seem unstable, most of all where that element is among its competing phases.", "r²SCAN can give a metal moments that are too large, or that the real one lacks, and can choose the wrong order."], "caution": "Some of these results are doubtful; see the notes after them.", "values": {"sites": {"V": {"Vzz_1e21_V_per_m2": -0.28, "asymmetry": 0.84, "isotope": "51V", "quadrupole_coupling_size_MHz": 0.355, "highest_NQR_line_MHz": 0.07}, "Co1": {"Vzz_1e21_V_per_m2": 1.89, "asymmetry": 0.6, "isotope": "59Co", "quadrupole_coupling_size_MHz": 19.1, "highest_NQR_line_MHz": 3.95}, "Co2": {"Vzz_1e21_V_per_m2": 1.98, "asymmetry": 0.3, "isotope": "59Co", "quadrupole_coupling_size_MHz": 20.1, "highest_NQR_line_MHz": 4.27}, "Al1": {"Vzz_1e21_V_per_m2": -1.04, "asymmetry": 0.56, "Vzz_axis": "along c", "isotope": "27Al", "quadrupole_coupling_size_MHz": 3.7, "highest_NQR_line_MHz": 1.05}, "Al2": {"Vzz_1e21_V_per_m2": 0.55, "asymmetry": 0.41, "Vzz_axis": "along c", "isotope": "27Al", "quadrupole_coupling_size_MHz": 1.94, "highest_NQR_line_MHz": 0.564}, "Al3": {"Vzz_1e21_V_per_m2": -0.21, "asymmetry": 0.16, "Vzz_axis": "along a", "isotope": "27Al", "quadrupole_coupling_size_MHz": 0.744, "highest_NQR_line_MHz": 0.222}}}, "structure": {"cell": {"a": 4.061, "b": 12.197, "c": 5.583}, "sites": [["V", "2a", 0, 0, 0], ["Co", "4l", 0, 0.5, 0.2442], ["Co", "8n", 0, 0.1641, 0.248], ["Al", "2d", 0, 0, 0.5], ["Al", "4i", 0, 0.3317, 0], ["Al", "4j", 0, 0.3328, 0.5]], "relaxed_in": "r²SCAN", "starting_structure": "a calculated one from the Alexandria database"}, "ground_state": {"method": "r²SCAN", "program": "dft", "energy_above_hull_meV_per_atom": 13, "magnetic_order": "antiferromagnetic"}, "notes_on_the_results": {"notes": ["By Löwdin's projections, Al1's p orbital along the axis of Vzz holds 0.96 electrons, and the two across it 0.81 each on average; Al2's p orbital along the axis of Vzz holds 0.79 electrons, and the two across it 0.87 each on average; Al3's p orbital along the axis of Vzz holds 0.82 electrons, and the two across it 0.81 each on average. These counts move charge from anions to cations, so they compare only between sites with like neighbours, and to about 0.03 electron. In our tests an imbalance of under 0.2 electron followed the gradient poorly.", "At V, Co1 and Co2, a coarser mesh of k-points may change the gradient by up to a quarter, or by 0.04 × 10²¹ V/m² where it is small.", "Where the asymmetry is near 1, Vzz's sign and axis say little."]}, "run_times": {"this_property": ["r²SCAN single point with electric field gradients, 2 runs (12 atoms, spin-polarised): 60 s (576 k-points) and 1.9 min (1,344 k-points) on 16 vCPUs (AMD EPYC).", "r²SCAN single point (12 atoms, 576 k-points, spin-polarised): 78 s on 16 vCPUs (AMD EPYC).", "Together these used 67 vCPU-minutes."]}}